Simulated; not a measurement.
{"property": "formation energy and charge levels of a defect in a 2D semiconductor or insulator", "host": "monolayer PtS₂ (1T)", "formula": "PtS2", "defect": "Al on a site of S", "symbol": "Al_S", "series": ["Atoms on a site of S, in monolayer PtS₂, with what is put in changing", "Monolayers with Al on the site of an anion, with the host changing"], "method": "Plane-wave PAW DFT in our DFT code, on a free-standing monolayer that repeats only in its plane, with no symmetry and no vibrations. r²SCAN+rVV10 made 76 rough relaxations in a cell of 36 sites at one k-point, from different sites, remade bonds, random moves and net spins, and from the lowest neutral shapes among 120 relaxations in a learned potential. The search had no starts from the learned potential PET-MAD. In 3,051 other cases its starts gave a neutral form over 0.1 eV (4% of a typical gap) below the other first starts' in 1.0%, and such a form of another defect in 2.4%. That test covered only neutral states. r²SCAN+rVV10 relaxed the lowest few at each charge in the main cell of 75 sites at Γ, and HSE06, which has no dispersion here, relaxed the lowest few of those, and each charge's shape at the next. r²SCAN+rVV10 also tried HSE06's lowest. rev-vdW-DF2 relaxed only r²SCAN+rVV10's lowest, or failing that HSE06's. Each of these three functionals has its own lattice, which is held. Forces were brought under 0.025 eV/Å. The charges from −2 to +2 were tried. The screened hybrid is a single point on HSE06's structure. It is r²SCAN with a share of exact exchange that follows the sheet's calculated screening, from 7% at short range to 100% at long range. Spin–orbit coupling is only in the values that name it, which are single points with any moment along the normal. Each listed charge's lowest state in the main cell was tested by our DFT code's search for lower electronic states. A charged cell is corrected to a lone defect by our own form of the dielectric-slab correction (after Komsa and others, Phys. Rev. X 4, 031044), with r²SCAN+rVV10's static polarisabilities and the far atoms' potentials.", "lab_check_and_known_error": "This kind missed its lab check for levels, sites and ionisation energies, and passed it for the type of doping. The levels were measured by tunnelling in Mo and W dichalcogenides on substrates, while these sheets are free, and are themselves uncertain by 0.1 to 0.35 eV. With spin–orbit shifts added, HSE06's one-electron levels missed 21 measured depths by 0.30 eV on average (14% of the gap, against a mark of 10%), mostly by being shallower, and ordered 87% of clearly different pairs rightly. Its charge transition levels missed 12 by 0.29 eV (15%), the screened hybrid's by 0.27 (14%), and both ordered only 55% rightly. HSE06 had the measured type of doping in 24 of 26 cases, and the site, shape or spin in 10 of 14, some of them measured on thicker crystals, and two hosts' ionisation energies missed by 3% on average. Before doubtful measurements were set aside those were 25 of 29, 10 of 15 and, for three hosts, 6%. No formation energy was checked against a measurement. In r²SCAN+rVV10, and mostly in Mo and W dichalcogenides, a cell about twice as large moved formation energies and levels by 0.02 eV on average (under 1% of the mean energy or gap), though a shallow carrier's can move by 0.2. In that functional VASP repeated 49 formation energies to 0.02 eV on average (0.7% of their mean size), and 99 levels to under 0.01 eV (0.3% of the gap). In 59 cases from across this kind, a search with three times the starts found an HSE06 state that was over 0.1 eV lower (4% of a typical gap) at 10 of 195 charges, by up to 0.85 eV, though at none in a Mo or W dichalcogenide.", "definitions": "A defect counts as named while its guests stay near their sites and no other atom leaves its own by most of a bond. Other defects of the same atoms, such as swaps, weren't searched in full. Charge transition levels are thermodynamic, between the lowest shapes and spins found at each charge, and include the weakly screened energy of charging a sheet in vacuum. Of the band gaps, only the screened hybrid's and G₀W₀'s have that energy too, so a level just beyond another method's edge (a negative depth) can be inside a free sheet's gap. The screened hybrid's depths can be a few tenths of an eV too large, as its gap is mostly wider than G₀W₀'s and lacks spin–orbit coupling. A substrate or a dielectric would narrow the gap, and make donors and acceptors shallower. A carrier spreads over the cell if its mean weight on the outer half of the atoms is over 60% of that on all. A charge that is only such a carrier isn't counted, and a method that doesn't hold a charge has no value for its levels. A defect that is positive at mid-gap acts as a donor, and one that is negative as an acceptor, while a neutral one may still be a deep trap. There two charges are given where a level lies within 0.1 eV, and a neutral defect's spread carrier counts as given up. The screening length is 2π times the in-plane polarisability. One-electron levels are Kohn–Sham eigenvalues above that method's valence band, aligned by the far atoms with no charge correction. They're among the ten bands on either side of the last filled one, less those that spread over the cell. Without spin or spin–orbit coupling each holds two electrons. HSE06's solid reservoirs have r²SCAN+rVV10's cells, which are scaled to its own minimum unless they hold layers, chains or molecules. In a limit that is rich in one of the host's elements, the monolayer sets the other's, and no further compound is considered. A method in which the monolayer is unstable against its elements has no such limits. Heights count from the bent sheet, and nearest atoms are in Å from the defect's middle, with z along the normal. Moments are Hirshfeld's. A small v is a vacancy.", "notes": ["HSE06 suits metals poorly, so its formation energies that rest on metallic Pt are less sure, though the levels don't rest on that. In HSE06, r²SCAN+rVV10 and rev-vdW-DF2 that metal has a cohesion of about 4.9, 6.1 and 5.9 eV an atom.", "In HSE06 and r²SCAN+rVV10 neutral Al_S is metastable, since the same atoms are lower as another defect, which is described at the end. No barrier between them was calculated, and no other neutral value is of that form.", "In HSE06 the level to the charge +2 lies well inside the valence band, and isn't listed.", "In r²SCAN+rVV10 the level to the charge -2 lies well inside the conduction band, and isn't listed."], "host_values": {"lattice_constants_Å": {"HSE06": [3.525], "r²SCAN+rVV10": [3.524], "rev-vdW-DF2": [3.551]}, "bonds_in_HSE06_Å": {"Pt–S": [2.38]}, "band_gap_eV": {"HSE06": 2.69, "screened hybrid": 3.16, "r²SCAN+rVV10": 2.06, "rev-vdW-DF2": 1.76, "r²SCAN+rVV10 with spin–orbit coupling": 2.02, "G₀W₀ from r²SCAN, on HSE06's structure": 3.03}, "valence_band_from_the_vacuum_eV": {"HSE06": -7.02, "screened hybrid": -7.26, "r²SCAN+rVV10": -6.68, "rev-vdW-DF2": -6.56, "r²SCAN+rVV10 with spin–orbit coupling": -6.6}, "static_screening_length_in_r²SCAN+rVV10_Å": 37.1, "carriers_trapped_by_the_perfect_sheet": {"about": "In the same cells and methods, the sheet with no defect was searched for a pair of holes or of electrons that traps itself, from joined atoms and broken bonds, and in HSE06 for a single carrier, from a few distortions. A positive depth means that they are lower trapped than in the band, and a negative one that the state is metastable. No barrier to trapping was calculated, and none of this was checked against a measurement.", "states": [{"carriers": "an electron", "structure_in_HSE06": "No bond is made or broken. The largest moment is 0.37 μB, on Pt.", "transition": "(0/-1)", "below_the_conduction_band_eV": {"HSE06": -0.29, "screened hybrid": 0.0}}, {"carriers": "a hole", "structure_in_HSE06": "No bond is made or broken. The largest moment is 0.27 μB, on S.", "transition": "(+1/0)", "above_the_valence_band_eV": {"HSE06": -0.38}}]}, "formation_energy_eV_per_formula_unit": {"HSE06": -1.43, "r²SCAN+rVV10": -1.1, "rev-vdW-DF2": -0.99}}, "formation_energy_when_neutral_eV": {"caution": "Some of these results are doubtful; see the notes after them.", "from fcc Al and α-S": {"HSE06": 1.55, "r²SCAN+rVV10": 1.61, "rev-vdW-DF2": 1.34}, "on the two limits": "They are lower bounds, since a guest's own compounds with the host's elements may form first, which can raise them by several eV.", "Pt-rich, with Al from fcc Al": {"HSE06": 0.83, "r²SCAN+rVV10": 1.06, "rev-vdW-DF2": 0.84}, "S-rich, with Al from fcc Al": {"HSE06": 1.55, "r²SCAN+rVV10": 1.61, "rev-vdW-DF2": 1.34}, "notes_on_the_results": {"caution": ["At the charge 0 the same atoms were 0.7 eV lower as another defect, in HSE06, which isn't counted."]}}, "charge_with_the_Fermi_level_at_mid_gap": {"HSE06": "0 or -1", "screened hybrid": "0 or -1", "r²SCAN+rVV10": "0 or -1", "rev-vdW-DF2": "0"}, "charges_stable_within_the_gap": {"HSE06": [1, 0, -1], "screened hybrid": [1, 0, -1]}, "charge_transition_levels": [{"transition": "(+1/0)", "caution": "Some of these results are doubtful; see the notes after them.", "from_the_vacuum_eV": {"HSE06": -6.51, "screened hybrid": -6.48, "r²SCAN+rVV10": -6.43, "rev-vdW-DF2": -6.43, "r²SCAN+rVV10 with spin–orbit coupling": -6.45}, "above_the_valence_band_eV": {"HSE06": 0.51, "screened hybrid": 0.78, "r²SCAN+rVV10": 0.25, "rev-vdW-DF2": 0.13, "r²SCAN+rVV10 with spin–orbit coupling": 0.15}, "below_the_conduction_band_eV": {"HSE06": 2.18, "screened hybrid": 2.38, "r²SCAN+rVV10": 1.81, "rev-vdW-DF2": 1.63, "r²SCAN+rVV10 with spin–orbit coupling": 1.87}, "notes_on_the_results": {"caution": ["At the charge 0 the same atoms were 0.7 eV lower as another defect, in HSE06, which isn't counted."]}}, {"transition": "(0/-1)", "caution": "Some of these results are doubtful; see the notes after them.", "from_the_vacuum_eV": {"HSE06": -5.72, "screened hybrid": -5.68, "r²SCAN+rVV10": -5.57, "rev-vdW-DF2": -5.55, "r²SCAN+rVV10 with spin–orbit coupling": -5.53}, "above_the_valence_band_eV": {"HSE06": 1.3, "screened hybrid": 1.59, "r²SCAN+rVV10": 1.11, "rev-vdW-DF2": 1.01, "r²SCAN+rVV10 with spin–orbit coupling": 1.07}, "below_the_conduction_band_eV": {"HSE06": 1.39, "screened hybrid": 1.57, "r²SCAN+rVV10": 0.96, "rev-vdW-DF2": 0.75, "r²SCAN+rVV10 with spin–orbit coupling": 0.95}, "notes_on_the_results": {"caution": ["At the charge 0 the same atoms were 0.7 eV lower as another defect, in HSE06, which isn't counted."]}}], "agreement_of_the_methods": "HSE06, r²SCAN+rVV10 and rev-vdW-DF2 agree on the sign of the formation energy from the elements, and span 0.27 eV, or 17% of the largest. HSE06, screened hybrid, r²SCAN+rVV10 and rev-vdW-DF2 agree on its charge at mid-gap, though a level lies close to there. From the vacuum, the 4 functionals' (+1/0) levels span 0.08 eV, or 3% of HSE06's gap. From the vacuum, the 4 functionals' (0/-1) levels span 0.17 eV, or 6% of HSE06's gap.", "states": [{"charge": 1, "method": "HSE06", "net_spin_μB": 2, "structure": "One Al lies 0.18 Å inwards from a site of S, with 3 Pt at 2.35 Å.", "largest_moments_μB": ["S 0.35", "S 0.35", "S 0.35", "Pt 0.11", "Pt 0.11", "Pt 0.11", "Al 0.06"], "Bader_charges_e": ["Al +1.94"], "one_electron_levels_in_the_gap_eV": {"HSE06": ["0.04 (×2): up, filled, 71% on S, 24% on Pt, 5% on Al", "2.38: up, empty, 38% on Al, 32% on Pt, 30% on S", "1.08 (×2): down, empty, 64% on S, 26% on Pt, 9% on Al", "2.50: down, empty, 36% on S, 33% on Al, 30% on Pt"], "r²SCAN+rVV10 with spin–orbit coupling": ["0.09: filled", "0.50: empty", "0.62: empty", "1.84 (×2): empty"]}, "charge_correction_eV": 0.84, "nearest_atoms": ["Al 0.00 0.00 1.12", "Pt 0.00 -2.13 0.12", "Pt -1.84 1.06 0.12", "Pt 1.84 1.06 0.12", "S -1.74 -1.00 -1.08", "S 1.74 -1.00 -1.08", "S 0.00 2.00 -1.08", "S 3.59 0.02 1.29", "S -1.78 -3.12 1.30", "S -1.81 3.10 1.30", "S 1.78 -3.12 1.29", "S 1.81 3.10 1.29", "S -3.59 0.02 1.30"], "next_states_found": [{"higher_by_eV": {"HSE06": 0.35}, "net_spin_μB": 0, "structure": "One Al lies 0.07 Å inwards and 0.22 Å sideways from a site of S, with 3 Pt at 2.28 and 2.46 (×2) Å."}]}, {"charge": 0, "method": "HSE06", "net_spin_μB": 1, "structure": "One Al lies 0.24 Å inwards and 0.07 Å sideways from a site of S, with 3 Pt at 2.30 and 2.37 (×2) Å.", "largest_moments_μB": ["S 0.28", "S 0.25", "Pt 0.11", "Pt 0.10"], "Bader_charges_e": ["Al +1.98"], "one_electron_levels_in_the_gap_eV": {"HSE06": ["0.24: up, filled, 68% on S, 26% on Pt, 6% on Al", "0.54: up, filled, 68% on S, 24% on Pt, 8% on Al", "2.57: up, empty, 36% on S, 33% on Pt, 31% on Al", "0.70: down, filled, 67% on S, 25% on Pt, 8% on Al", "1.12: down, empty, 63% on S, 28% on Pt, 9% on Al", "2.63: down, empty, 41% on S, 34% on Pt, 26% on Al"], "r²SCAN+rVV10 with spin–orbit coupling": ["0.01: filled", "0.26: filled", "0.41: filled", "0.52: filled", "0.67: empty", "1.95 (×2): empty"]}, "nearest_atoms": ["Al 0.00 0.00 1.05", "Pt -0.01 -2.09 0.08", "Pt 1.81 1.17 0.09", "Pt -1.83 1.16 0.09", "S 1.72 -0.92 -1.09", "S -1.74 -0.92 -1.09", "S -0.01 2.11 -1.12", "S 1.76 -3.07 1.26", "S -1.78 -3.07 1.26", "S -3.57 0.09 1.28", "S 3.55 0.10 1.28", "S -1.80 3.19 1.27", "S 1.79 3.19 1.27"]}, {"charge": -1, "method": "HSE06", "net_spin_μB": 0, "structure": "One Al lies 0.31 Å inwards from a site of S, with 3 Pt at 2.32 Å.", "Bader_charges_e": ["Al +2.04"], "one_electron_levels_in_the_gap_eV": {"HSE06": ["0.04 (×2): filled, 72% on S, 28% on Pt", "0.71 (×2): filled, 68% on S, 25% on Pt, 7% on Al"], "r²SCAN+rVV10 with spin–orbit coupling": ["0.11 (×4): filled", "0.59 (×2): filled", "0.69 (×2): filled"]}, "charge_correction_eV": 0.73, "nearest_atoms": ["Al 0.00 0.00 0.94", "Pt 0.00 -2.14 0.04", "Pt -1.85 1.07 0.04", "Pt 1.85 1.07 0.04", "S 1.74 -1.01 -1.14", "S -1.74 -1.01 -1.14", "S 0.00 2.01 -1.14", "S 3.58 0.03 1.23", "S -3.58 0.03 1.23", "S -1.81 3.09 1.23", "S 1.77 -3.11 1.23", "S 1.81 3.09 1.23", "S -1.77 -3.11 1.23"]}], "lowest_neutral_shapes_of_the_search": [{"method": "r²SCAN+rVV10, roughly, in the small cell", "above_the_lowest_eV": 0.0, "net_spin_μB": 1, "structure": "One Al lies 0.24 Å inwards from a site of S, with 3 Pt at 2.31 and 2.35 (×2) Å."}, {"method": "r²SCAN+rVV10, roughly, in the small cell", "above_the_lowest_eV": 1.01, "net_spin_μB": 1, "structure": "One Pt lies 1.12 Å along the normal and 0.47 Å sideways from a site of Pt, with 4 S at 2.26 (×2), 2.37 and 2.62 Å and 1 Al at 2.39 Å. From it, that site's other neighbours are 1 S at 3.61 Å. One Al lies 0.71 Å along the normal and 1.05 Å sideways from a site of Pt, with 2 S at 2.30 and 2.45 Å and 3 Pt at 2.39, 2.49 and 3.07 Å. A site of S is empty, and around it Pt–Pt is 3.52 Å, against 3.52 Å in the perfect sheet. Those two sites are 2.38 Å apart."}, {"method": "r²SCAN+rVV10, roughly, in the small cell", "above_the_lowest_eV": 1.13, "net_spin_μB": 1, "structure": "One Al lies 0.74 Å outwards and 1.04 Å sideways from a site of S, with 2 Pt at 2.63 Å and 1 S at 2.70 Å. From it, that site's other neighbours are 1 Pt at 3.65 Å."}], "the_same_neutral_atoms_as_another_defect": {"lower_by_eV": {"HSE06": 0.72, "r²SCAN+rVV10": 0.61}, "method": "HSE06", "net_spin_μB": 1, "structure": "One Pt lies 0.90 Å along the normal and 1.36 Å sideways from a site of Pt, with 3 S at 2.24 (×2) and 2.82 Å, 1 Al at 2.31 Å and 2 Pt at 2.67 Å. From it, that site's other neighbours are 3 S at 3.68 and 3.85 (×2) Å. One Al lies 0.20 Å along the normal and 0.62 Å sideways from a site of Pt, with 3 S at 2.25 Å and 3 Pt at 2.31 and 3.06 (×2) Å. A site of S is empty, and around it Pt–Pt is 3.78 Å, against 3.53 Å in the perfect sheet. Those two sites are 2.38 Å apart. The sheet bends by 0.2 Å across the cell."}, "run_times": ["r²SCAN+rVV10 single point in our DFT code (36 atoms): 13 s on 4 vCPUs (AMD EPYC).", "r²SCAN+rVV10 rough relaxations of the search, up to eight in turn, in our DFT code, 16 runs (36 atoms): 50 to 853 s each on 4 vCPUs (AMD EPYC 9755).", "relaxations with a learned potential, and not DFT (36 atoms): 6 s on one shared H100.", "r²SCAN+rVV10 single point in our DFT code, 6 runs (75 atoms): 23 to 118 s each on 16 vCPUs (AMD EPYC, AMD EPYC 9755).", "r²SCAN+rVV10 relaxation in our DFT code, 11 runs (75 atoms): 89 to 224 s each on 16 vCPUs (AMD EPYC 9755, Intel Xeon 6975P-C, Intel Xeon Platinum 8488C).", "HSE06 single point in our DFT code (75 atoms): 12 s on one H200.", "HSE06 relaxation in our DFT code, 9 runs (75 atoms): 11 to 24 s each on one H100.", "r²SCAN+rVV10 search for a lower electronic state in our DFT code, 7 runs (75 atoms): 235 to 919 s each on 16 vCPUs (AMD EPYC 9755).", "HSE06 search for a lower electronic state in our DFT code, 5 runs (75 atoms): 20 to 25 s each on one H100.", "screened hybrid single point in our DFT code (75 atoms): 20 s on one H200.", "screened hybrid single point with a search for a lower electronic state in our DFT code, 4 runs (75 atoms): 29 to 77 s each on one H100.", "rev-vdW-DF2 single point in our DFT code (75 atoms): 12 s on 16 vCPUs (AMD EPYC).", "rev-vdW-DF2 relaxation with a search for a lower electronic state in our DFT code, 4 runs (75 atoms): 75 to 281 s each on 16 vCPUs (AMD EPYC 9755, Intel Xeon Platinum 8259CL).", "r²SCAN+rVV10 spin–orbit single point in our DFT code (75 atoms): 12 s on one H200.", "r²SCAN+rVV10 spin–orbit single point with a search for a lower electronic state in our DFT code, 4 runs (75 atoms): 19 to 29 s each on one H100."]}